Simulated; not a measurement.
{"material": "amorphous As₃₄Si₉Se₃₉.₉Te₁₇.₁", "family": "chalcogenide glasses", "design": {"Ge": 0, "As": 34, "Sb": 0, "Si": 9, "Ga": 0, "chalcogens": {"Se": 70, "Te": 30}}, "nominal_atomic_percent": {"As": 34, "Si": 9, "Se": 39.9, "Te": 17.1}, "method": "A learned potential (a NEP fitted to r²SCAN-D3) cooled 16 melts of about 400 atoms from 1400 K at 0.5 K/ps in LAMMPS. The melts were cooled under 0.1 GPa, which was then released. The densities and neighbours are the potential's, at 300 K, over the 16 that stayed amorphous. The mean coordination counts an atom's neighbours, which lie within 1.18 times the sum of the covalent radii. The neighbours are counted in the same way. The rest are means over small cells, which the potential quenched faster. r²SCAN-D3 in the DFT code relaxed the atoms without spin, in a cell whose volume the potential had set, and HSE06 was run on the result. A gap lies between a cell's highest filled and lowest empty levels at Γ. The gap without tail states leaves about four orbitals per hundred atoms out of each band. The formation energy is from the elements' crystals, with no correction. The quench is many orders of magnitude faster than any real melt's, and the glass has no hydrogen or pores, so a deposited film may be denser or lighter. This composition may crystallise or unmix when it is really melted. In tests r²SCAN-D3 lowered the potential's resting cells by 20 to 75 meV/atom, so the potential's structures are approximate.", "check_against_measurements": {"summary": "This method's density was compared with 44 bulk chalcogenide glasses. It was 5% low on average and 12% low at worst, and a change between any two was off by 4.4% (root mean square). Between like glasses of one series it did no better than keeping the volume of an atom constant. The error follows the composition, for a reason that is unchecked. Ge–As–Se glasses with at most 25% Ge and at least 60% Se were 6 to 10% too light and GeS₂ 12%, while selenides with 33 to 40% Ge were within 2%, glasses with Ga within about 3%, and tellurides 0 to 5% too light. The number density is the same quantity over the known mean mass, so it has the same errors. No deposited film was compared, and nor was any gap, formation energy or coordination number.", "properties": {"density": {"bar": "met", "least_change_taken_as_resolved": "13%"}, "number density": {"bar": "met", "least_change_taken_as_resolved": "13%"}}}, "density_g_per_cm3": {"mean": 4.244, "standard_error": 0.011}, "atoms_per_nm3": {"mean": 31.426, "standard_error": 0.08}, "mean_coordination": {"mean": 2.539, "standard_error": 0.003}, "formation_energy_ev_per_atom": {"mean": -0.071, "standard_error": 0.005}, "r2scan_gap_ev": {"mean": 0.852, "standard_error": 0.158}, "r2scan_gap_without_tail_states_ev": {"mean": 1.5, "standard_error": 0.029}, "hse06_gap_ev": {"mean": 1.195, "standard_error": 0.206}, "hse06_gap_without_tail_states_ev": {"mean": 1.947, "standard_error": 0.036}, "each_glass_density_g_per_cm3": [4.288, 4.238, 4.281, 4.212, 4.268, 4.286, 4.188, 4.232, 4.291, 4.228, 4.218, 4.244, 4.325, 4.154, 4.215, 4.233], "neighbours": {"As": {"As": {"number": 1.003, "distance_angstrom": 2.517}, "Si": {"number": 0.014, "distance_angstrom": 2.405}, "Se": {"number": 1.297, "distance_angstrom": 2.434}, "Te": {"number": 0.704, "distance_angstrom": 2.66}}, "Si": {"As": {"number": 0.054, "distance_angstrom": 2.405}, "Si": {"number": 0.003, "distance_angstrom": 2.592}, "Se": {"number": 3.767, "distance_angstrom": 2.294}, "Te": {"number": 0.179, "distance_angstrom": 2.551}}, "Se": {"As": {"number": 1.105, "distance_angstrom": 2.434}, "Si": {"number": 0.85, "distance_angstrom": 2.294}, "Se": {"number": 0.002, "distance_angstrom": 2.353}, "Te": {"number": 0.045, "distance_angstrom": 2.605}}, "Te": {"As": {"number": 1.4, "distance_angstrom": 2.66}, "Si": {"number": 0.094, "distance_angstrom": 2.551}, "Se": {"number": 0.106, "distance_angstrom": 2.605}, "Te": {"number": 0.468, "distance_angstrom": 2.802}}}, "small_cells": {"asked": 6, "relaxed": 6, "with_hse06": 6, "whose_relaxation_ended_early": 0, "with_crystalline_order": 0}, "run_times": ["a learned potential's quench at 0.5 K/ps in LAMMPS, 4 melts to a run, 4 runs (399 to 401 atoms): 6,061 to 6,212 s each on 4 vCPUs (AMD EPYC).", "a learned potential's quench of 6 small cells in LAMMPS (82 atoms): 209 s on 4 vCPUs (AMD EPYC).", "r²SCAN-D3 relaxation, 6 runs (77 to 83 atoms): 101 to 244 s each on 16 vCPUs (AMD EPYC, Intel Xeon).", "r²SCAN-D3 single point, 6 runs (77 to 83 atoms): 9 to 16 s each on 16 vCPUs (AMD EPYC).", "HSE06 single point, 6 runs (77 to 83 atoms): 24 to 73 s each on 16 vCPUs (AMD EPYC, Intel Xeon)."]}